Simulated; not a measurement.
{"formula": "CaNiSi2", "space_group": "Cmcm", "property": "Bader charges", "method": {"name": "r²SCAN, with Bader's analysis of the density", "program": "our DFT code", "known_error": "In our tests on over 100 crystals, our DFT code's and VASP's mean charges of an element differed by 0.01 e in the median, and by about 0.3 e at most, in perchlorates, where our DFT code's match a calculation with all the electrons."}, "notes": ["Sites are numbered by element in the order of the structure's list, and are given only where an element's atoms differ by 0.05 e or more.", "A Bader charge is not an oxidation state: in a salt it's usually smaller, and in an alloy it also counts how the atoms share the space.", "Our own script averages the atoms' charges, and gives any maximum of the density on a bond between two like atoms of a non-metal or metalloid to those atoms.", "Electrons between the atoms, as in an electride, count as an atom's unless the density has a maximum there."], "values": {"mean_charges_e": {"Ca": 1.37, "Ni": -0.85, "Si": -0.26}, "charges_of_unlike_sites_e": {"Si1": -0.63, "Si2": 0.12}, "mean_basin_volumes_Å3": {"Ca": 12.7, "Ni": 15.8, "Si": 19.1}}, "structure": {"cell": {"a": 4.083, "b": 16.765, "c": 3.896}, "sites": [["Ca", "4c", 0, 0.1078, 0.25], ["Ni", "4c", 0, 0.3224, 0.25], ["Si", "4c", 0, 0.459, 0.25], ["Si", "4c", 0, 0.7507, 0.25]], "relaxed_in": "r²SCAN", "starting_structure": "a calculated one from the Materials Cloud three-dimensional crystals database, as copied in the data set Massive Atomic Diversity"}, "ground_state": {"method": "r²SCAN", "program": "our DFT code", "energy_above_hull_meV_per_atom": 0, "magnetic_order": "none"}, "run_times": {"this_property": ["Our DFT code, r²SCAN single point with Bader charges (8 atoms, 630 k-points): 17 s on 4 vCPUs (AMD EPYC)."]}}